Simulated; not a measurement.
{"formula": "CaYAuIn", "space_group": "P4mm", "property": "Mössbauer parameters", "of": {"nucleus": "197Au"}, "method": {"name": "r²SCAN", "program": "dft", "known_error": "Those of linear gold(I) were 11 to 38% too small, and those of square-planar gold(III) up to 1.9 mm/s off, most of all where the measured one is near zero."}, "notes": ["Spin–orbit coupling is left out, which can move the gradients at and beside Au and In. In our tests it moved some heavy elements' by next to nothing, and Bi's in Bi₂Se₃ by over half.", "The line was fitted to shifts from −1.47 to +2.45 mm/s, so one outside that range may be further off."], "values": {"sites": {"Au": {"isomer_shift_mm_per_s": null, "quadrupole_splitting_mm_per_s": 0.41, "Vzz_1e21_V_per_m2": 3.85, "asymmetry": 0, "Vzz_axis": "along c"}}}, "structure": {"cell": {"a": 3.61, "c": 7.818}, "sites": [["Ca", "1a", 0, 0, 0], ["Y", "1a", 0, 0, 0.4556], ["Au", "1b", 0.5, 0.5, 0.2475], ["In", "1b", 0.5, 0.5, 0.7233]], "relaxed_in": "r²SCAN", "starting_structure": "a calculated one from the Alexandria database"}, "ground_state": {"method": "r²SCAN", "program": "dft", "energy_above_hull_meV_per_atom": 29, "magnetic_order": "none"}, "notes_on_the_results": {"notes": ["The parameters are for atoms at rest. Velocities are for the γ ray of 77.3 keV. The splitting has the sign of eQVzz, for the ground level's tabulated quadrupole moment Q of +547 mb (Stone, IAEA, INDC(NDS)-0833, 2021).", "At Au the isomer shift comes out as +6.31 mm/s.", "At Au, a coarser mesh of k-points changes the quadrupole splitting by 0.03 mm/s.", "By Löwdin's projections in the DFT code, Au's d orbitals hold 9.62 electrons, and dxy + dx²−y² − (dxz + dyz)/2 − dz² is −0.02, with z along the axis of Vzz. These counts move charge from anions to cations, so they compare only between sites with like neighbours, and to about 0.03 electron. A positive imbalance makes Vzz more positive, but uneven p orbitals, which aren't counted, often outweigh it.", "The isomer shift is against a source in Pt, from the density at the nucleus by a straight line that is fitted to the measured shifts of 12 sites. It misses those by nearly a fifth of their range, so the shift isn't given as a value."]}, "run_times": {"this_property": ["r²SCAN single point with electric field gradients (4 atoms, 9,680 k-points): 85 s on 4 vCPUs (Intel Xeon).", "r²SCAN single point with electric field gradients on a coarser k-mesh as a check (4 atoms, 3,888 k-points): 68 s on 4 vCPUs (Intel Xeon).", "r²SCAN single point (4 atoms, 1,944 k-points): 30 s on 4 vCPUs (AMD EPYC).", "Together these used 12 vCPU-minutes."]}}